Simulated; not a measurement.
{"formula": "Zr3CoNiPdAl3", "space_group": "P-6", "property": "magnetic ground state among collinear orders", "method": {"name": "r²SCAN", "program": "dft", "known_error": "On metals of V to Ni other than oxides and halides in our tests, it told rightly whether a magnet has a net moment or is an antiferromagnet in 82 of 96, made strong magnets' net moments 14% too large on average, and gave moments to 13 of 22 that have no magnetic order. Its competing phases and elements may have used one too. Put on one zero, their energies agreed within 0.13 meV per atom in nine of ten, but about one magnetic run in fifty ended in another state."}, "notes": ["The moments are spins alone, and a site's is that within a sphere whose radius is about 0.4 of its atom's shortest bond.", "r²SCAN can give a metal moments that are too large, or that the real one lacks, and can choose the wrong order."], "caution": "Some of these results are doubtful; see the notes after them.", "structure": {"cell": {"a": 7.071, "c": 3.405}, "sites": [["Zr", "3j", 0.3138, 0.0627, 0], ["Co", "1b", 0, 0, 0.5], ["Ni", "1c", "1/3", "2/3", 0], ["Pd", "1f", "2/3", "1/3", 0.5], ["Al", "3k", 0.0846, 0.6632, 0.5]], "relaxed_in": "r²SCAN", "starting_structure": "a calculated one from the Open Quantum Materials Database"}, "values": {"magnetic_order": "antiferromagnetic", "kind_of_order_is_decided_in_this_method": true, "net_moment_μB_per_formula_unit": 0.0, "site_moments_μB": {"Zr": [0.06, -0.06, 0.0], "Co": [0.71, -0.71]}, "list_of_orders": [{"order": "the ground state's order (spins opposed in half of the Co–Co pairs at 3.39 Å and 2/3 at 7.07 Å)", "energy_meV_per_magnetic_atom": -18.4}, {"order": "parallel spins", "energy_meV_per_magnetic_atom": -11.7}, {"order": "spins opposed in none of the Co–Co pairs at 3.39 Å and 2/3 at 7.07 Å", "energy_meV_per_magnetic_atom": -9.2}, {"order": "no moments", "energy_meV_per_magnetic_atom": 0}]}, "ground_state": {"method": "r²SCAN", "program": "dft", "energy_above_hull_meV_per_atom": 0}, "notes_on_the_results": {"notes": ["By their coarse meshes of k-points, the list's energies can be several meV off.", "Spins are opposed in half of the Co–Co pairs at 3.40 Å.", "This is the lowest state found from six collinear starts. The list's distances and energies, per Co, are from rougher runs with fewer k-points, on the structure relaxed from parallel spins. With the two compared states relaxed and with the full k-points, this state lies 4.8 meV per Co below parallel spins.", "In its magnetic order, a distortion shifts atoms by up to 0.02 Å, which is averaged out in the structure that is given."]}}